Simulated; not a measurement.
{"formula": "(ClF)(Cl2)2", "space_group": "Cm", "property": "refractive index and optical absorption", "method": {"name": "r²SCAN+rVV10 by independent particles, moved to HSE06's gap, without excitons, local fields, phonons or spin–orbit coupling", "program": "dft", "known_error": "In our tests on three crystals of molecules or rare-gas atoms the refractive index was 6 to 9% too high, partly because their relaxed cells are denser than the measured ones."}, "notes": ["Local fields, which are strong in a molecule or a molecular ion, would lower the index most along its bonds, and can halve the birefringence.", "The onsets rest on HSE06's gap, which is too narrow in such crystals, and leave out excitons, which lower a real edge and so take back much of that error, or reverse it. In our two tests, that gap lay 0.3 and 0.4 eV above the measured edge of absorption.", "Coordinates of k are in the reciprocal axes of the conventional cell.", "The remaining notes are on the crystal's structure and ground state.", "In a crystal of molecules, the gap in r²SCAN+rVV10 was typically 35 to 45% narrower than by G₀W₀ in our tests."], "structure": {"cell": {"a": 5.692, "b": 6.673, "c": 8.481, "beta": 104.45}, "sites": [["Cl", "2a", 0, 0, 0], ["Cl", "2a", 0.0063, 0, 0.4862], ["Cl", "2a", 0.2955, 0, 0.6773], ["Cl", "2a", 0.3388, 0, 0.2706], ["Cl", "2a", 0.6218, 0, 0.1628], ["F", "2a", 0.7916, 0, 0.8204]], "relaxed_in": "r²SCAN+rVV10", "starting_structure": "a calculated one from the Alexandria database"}, "values": {"refractive_index_at_long_wavelengths": 1.83, "electronic_permittivity": 3.36, "refractive_index_at_589_nm": 1.9, "refractive_index_at_589_nm_by_polarisation": {"along b": 1.49, "perpendicular to the ab plane": 2.03, "along a": 2.13}, "birefringence_at_long_wavelengths": 0.551, "birefringence_at_589_nm": 0.637, "abbe_number": 16, "onset_of_direct_absorption_at_1_per_μm_eV": 4.09, "onset_above_band_gap_eV": 0.2, "onset_of_direct_absorption_at_10_per_μm_eV": 4.14, "direct_absorption_at_589_nm_per_μm": 0, "efficiency_of_an_ideal_solar_cell_0.5_μm_thick_by_direct_absorption_percent": 0.0}, "ground_state": {"method": "r²SCAN+rVV10", "program": "dft", "energy_above_hull_meV_per_atom": 50, "magnetic_order": "none"}, "notes_on_the_results": {"notes": ["Every transition is moved up by 1.20 eV, which makes the least direct gap 4.05 eV, as in HSE06. The band gap in HSE06 is 3.89 eV, and without phonons nothing is absorbed between the two.", "The transition across r²SCAN+rVV10's least direct gap, at a point near k = (0.62, 0, 0.13), is forbidden or nearly so: its Kane energy 2|p|²/m is under 0.01 eV. The first transition at that point whose mean Kane energy is 1 eV or more lies 1.17 eV higher. But absorption is strong just above that gap, so the transition across the least direct gap doesn't describe the edge.", "Some polarisation reaches 1 per μm at 4.08 eV, and at 4.17 eV all of them do, a spread of 0.09 eV. The first polarisation lies at 31° from a and the last along b, 90° apart.", "Up to 11 eV, the mean ε₂, smoothed by 0.1 eV, has 6 peaks, of which the lowest in energy and the most prominent are 5.7 at 4.3 eV, 5.1 at 5.2 eV, 2.7 at 7.6 eV and 4.8 at 9.5 eV."]}, "run_times": {"this_property": ["HSE06 single point with band energies (6 atoms, 60 k-points, bands at 5 k-points): 18 s on 16 vCPUs (Intel Xeon).", "r²SCAN+rVV10 single point with independent-particle optics (6 atoms, 120 k-points, 60-point k-mesh for the optics, 50 bands, k·p interpolation between the k-points): 32 s on 4 vCPUs (Intel Xeon).", "r²SCAN+rVV10 single point with independent-particle optics (6 atoms, 120 k-points, 1 k-point for the optics, 13 empty bands): 39 s on 4 vCPUs (Intel Xeon).", "Together these used 9.5 vCPU-minutes."]}}